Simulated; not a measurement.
{"formula": "SnPO3F", "space_group": "P2_1/c", "property": "Seebeck coefficient against doping and temperature", "of": {"carriers": "electrons"}, "method": {"name": "Boltzmann equation at a constant relaxation time, on HSE06's bands with spin–orbit coupling, as our own script fitted them to its levels and r²SCAN's", "program": "The DFT code and BoltzTraP2 26.3.1", "known_error": "In our only tests with gaps over 1 eV in r²SCAN, on three oxides and TiCoSb, whose gaps reach 2.2 eV, it fell short of all 14 measured coefficients, typically by a third. Our checks add no k-points between the lines that a note describes, so a value can occasionally be off by several times what they show, above all where many bands cross near an edge, as in a supercell."}, "notes": ["Each mass is that of one parabolic band with as many electrons and the same conductivity or Seebeck coefficient.", "The values without an axis are for grains of all orientations side by side. In so low a symmetry the axes are the conductivity's principal ones, which are found anew at each doping and temperature.", "While one sign of carrier conducts, the coefficient depends on how the relaxation time changes with energy, and not on its length. The second set of values has scattering in proportion to the density of states, which in doped crystals missed measurements by more, nearly always falling short, and sometimes had the wrong sign.", "The highest power factor is sought among the dopings of 10¹⁷ to 10²¹ per cm³ that give the coefficient the carriers' own sign, and leave the Fermi level within 0.5 eV of the gap.", "Doping only moves the Fermi level in the static crystal's bands, which is crude at 10²¹ per cm³. Phonon drag and polarons are left out, and whether the crystal can be so doped or so heated isn't calculated.", "The remaining notes are on the crystal's structure and ground state.", "The gap in r²SCAN+rVV10 is typically 20 to 30% too narrow, by our tests."], "structure": {"cell": {"a": 4.623, "b": 12.443, "c": 6.099, "beta": 98.1}, "sites": [["Sn", "4e", 0.0289, 0.1249, 0.2655], ["P", "4e", 0.4029, 0.6483, 0.8419], ["O", "4e", 0.2132, 0.7302, 0.7071], ["O", "4e", 0.2401, 0.5752, 0.9829], ["O", "4e", 0.3138, 0.1948, 0.5387], ["F", "4e", 0.4998, 0.5718, 0.6614]], "relaxed_in": "r²SCAN+rVV10", "starting_structure": "a calculated one from the Materials Project"}, "values": {"net_doping_per_cm3": [1e+18, 1e+19, 1e+20, 1e+21], "seebeck_coefficient_microvolt_per_K": {"300 K": [-439, -246, -88, -21], "600 K": [-530, -334, -152, -41], "900 K": [-584, -386, -198, -60]}, "seebeck_coefficient_with_scattering_by_density_of_states_microvolt_per_K": {"300 K": [-393, -202, -58, -4], "600 K": [-480, -285, -110, -8], "900 K": [-531, -334, -148, -14]}, "seebeck_coefficient_by_axis_microvolt_per_K": {"best conducting": {"300 K": [-439, -246, -88, -22], "600 K": [-531, -334, -153, -44], "900 K": [-586, -388, -200, -65]}, "second": {"300 K": [-439, -246, -88, -24], "600 K": [-531, -334, -153, -47], "900 K": [-586, -389, -200, -69]}, "third": {"300 K": [-438, -244, -87, null], "600 K": [-528, -332, -150, -27], "900 K": [-579, -382, -192, -40]}}, "conductivity_over_relaxation_time_1e18_per_ohm_m_s": {"300 K": [0.043, 0.42, 4.1, 31], "600 K": [0.041, 0.41, 3.9, 31], "900 K": [0.039, 0.39, 3.8, 29]}, "conductivity_over_relaxation_time_by_axis_1e18_per_ohm_m_s": {"best conducting": {"300 K": [0.052, 0.52, 5.0, 40], "600 K": [0.05, 0.5, 4.9, 40], "900 K": [0.048, 0.48, 4.7, 38]}, "second": {"300 K": [0.038, 0.38, 3.7, 30], "600 K": [0.037, 0.37, 3.6, 29], "900 K": [0.035, 0.35, 3.4, 29]}, "third": {"300 K": [0.037, 0.37, 3.5, null], "600 K": [0.035, 0.35, 3.4, 23], "900 K": [0.033, 0.33, 3.2, 21]}}, "fermi_level_above_the_conduction_band_bottom_eV": {"300 K": [-0.07, 0.0, 0.11, 0.47], "600 K": [-0.19, -0.07, 0.09, 0.47], "900 K": [-0.33, -0.15, 0.06, 0.45]}, "conductivity_mass_in_electron_masses": {"300 K": [0.66, 0.67, 0.69, 0.91], "600 K": [0.69, 0.69, 0.71, 0.92], "900 K": [0.72, 0.72, 0.74, 0.96]}, "seebeck_mass_in_electron_masses": {"300 K": [0.65, 0.65, 0.67, 0.68], "600 K": [0.66, 0.66, 0.67, 0.68], "900 K": [0.67, 0.67, 0.68, 0.68]}, "highest_power_factor_over_relaxation_time_1e10_W_per_m_K2_s": {"300 K": 3.4, "600 K": 9.2, "900 K": 16}, "doping_at_that_power_factor_per_cm3": {"300 K": 5e+19, "600 K": 1e+20, "900 K": 2e+20}, "seebeck_coefficient_at_that_power_factor_microvolt_per_K": {"300 K": -132, "600 K": -134, "900 K": -143}, "gap_of_these_bands_eV": 4.43}, "ground_state": {"method": "r²SCAN+rVV10", "program": "dft", "energy_above_hull_meV_per_atom": 0, "magnetic_order": "none"}, "notes_on_the_results": {"notes": ["The bands are r²SCAN's, corrected by a fit to HSE06's own levels at 37 k-points. Near the edges the fit misses a point that is left out of it by about 1 meV, on average.", "The bands have a gap of 4.43 eV, against a gap of 3.72 eV in r²SCAN with spin–orbit coupling.", "The sums count the calculated bands' states within 1.2 eV of the band edges, with BoltzTraP2's limit on the Fermi function's argument (fd._FD_XMAX) set to 60. For the second set, our script finds the mean squared velocity at each energy in bins of 0.005 meV, on up to eight randomly shifted k-meshes.", "BoltzTraP2 interpolated the bands from 864 k-points that symmetry leaves distinct, and misses further points near the edges by about 1 meV. The crystal's lattice planes lie up to 12.4 Å apart, so each k-point near a band edge was put on a line of 16 across the zone, at right angles to those planes. As a check, the sums were repeated with lines of half as many, and with a Fourier series that is smoother from one line to the next, each time with other random shifts. That changes the given tables of Seebeck coefficients and conductivities by 5% or less, with a coefficient's size taken as at least 86 μV/K and at most 500. Any that it changes by over 5%, or doesn't give, is null, as is an axis's coefficient wherever its conductivity is. So is any mass or power factor that rests on one, or itself changes by over 10%, or whose best doping isn't settled."]}, "run_times": {"this_property": ["r²SCAN single point (24 atoms, 24 k-points): 14 s on 4 vCPUs (AMD EPYC).", "r²SCAN single point (24 atoms, 112 k-points): 11 s on 16 vCPUs (AMD EPYC).", "r²SCAN single point with band energies, 2 runs (24 atoms, 24 k-points): 7 s (bands at 24 k-points) and 13 s (bands at 92 k-points) on 16 vCPUs (AMD EPYC).", "r²SCAN+SOC single point with band energies, 15 runs (24 atoms, 24 k-points): from 22 s (bands at 11 k-points) to 3.4 min (bands at 83 k-points) on 16 vCPUs, summing to 23 min.", "Gaussian-process model of a hybrid's correction to the bands, 3 runs: 1 to 3 s each on 4 vCPUs (Intel Xeon), summing to 5 s.", "HSE06+SOC single point with band energies, 3 runs (24 atoms, 12 k-points, light settings): from 2.0 min (bands at 9 k-points) to 3.0 min (bands at 12 k-points) on 32 vCPUs (AMD EPYC), summing to 7.0 min.", "BoltzTraP2, band interpolation and Boltzmann transport, 3 runs (24 atoms, 7 bands): from 15 s (465 irreducible k-points) to 27 s (864 irreducible k-points) on 4 vCPUs (AMD EPYC), summing to 67 s.", "Together these used 10 vCPU-hours."]}}